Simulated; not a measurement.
{"formula": "Cs4Ni3F10", "space_group": "Cmce", "property": "magnetic ground state among collinear orders", "method": {"name": "r²SCAN+U (U = 2.4 eV on Ni)", "program": "dft", "known_error": "On oxides and halides with a U in our tests, it told rightly whether a magnet has a net moment or is an antiferromagnet in 158 of 184, missed measured ordered moments by 0.3 μB on average, and gave an order to 10 of 11 that really have none. Its competing phases and elements may have used any of our builds. Put on one zero, their energies agreed within 0.13 meV per atom in nine of ten, but about one magnetic run in fifty ended in another state."}, "notes": ["The moments are spins alone, and a site's is that within a sphere whose radius is about 0.4 of its atom's shortest bond.", "A label such as Ni1 counts that element's sites, in the structure's order.", "In our tests on five chlorides and bromides, the gap in r²SCAN with a U was up to 1.5 eV too narrow. We have tested no fluoride, whose gap may be several eV too narrow."], "caution": "Some of these results are doubtful; see the notes after them.", "values": {"magnetic_order": "antiferromagnetic", "kind_of_order_is_decided_in_this_method": true, "net_moment_μB_per_formula_unit": 0.0, "site_moments_μB": {"Ni1": [1.73, -1.73], "Ni2": [1.72, -1.72], "F2": [0.06, -0.06], "F3": [0.04, -0.04], "F4": [0.06, -0.06]}, "list_of_orders": [{"order": "spins opposed in none of the Ni1–Ni2 pairs at 2.71 Å, all of the Ni2–Ni2 pairs at 4.05 Å and all at 6.48 Å", "energy_meV_per_magnetic_atom": -13.7}, {"order": "the ground state's order (spins opposed in none of the Ni1–Ni2 pairs at 2.71 Å, all of the Ni2–Ni2 pairs at 4.05 Å and none at 6.48 Å)", "energy_meV_per_magnetic_atom": -13.7}, {"order": "spins opposed in half of the Ni1–Ni2 pairs at 2.71 Å, all of the Ni2–Ni2 pairs at 4.05 Å and none at 6.48 Å", "energy_meV_per_magnetic_atom": -12.1}, {"order": "parallel spins", "energy_meV_per_magnetic_atom": 0}]}, "structure": {"cell": {"a": 6.146, "b": 14.472, "c": 13.717}, "sites": [["Cs", "8f", 0, 0.0467, 0.3609], ["Cs", "8f", 0, 0.2457, 0.1123], ["Ni", "4a", 0, 0, 0], ["Ni", "8f", 0, 0.1172, 0.8461], ["F", "8e", 0.25, 0.3883, 0.25], ["F", "8f", 0, 0.0264, 0.1437], ["F", "8f", 0, 0.2489, 0.3507], ["F", "16g", 0.2135, 0.0987, 0.9612]], "relaxed_in": "r²SCAN+U (U = 2.4 eV on Ni)", "starting_structure": "a measured one from the Crystallography Open Database"}, "ground_state": {"method": "r²SCAN+U", "program": "dft", "energy_above_hull_meV_per_atom": 0}, "notes_on_the_results": {"notes": ["By their coarse meshes of k-points, the list's energies can be several meV off.", "Spins are parallel out to 2.71 Å, and opposed in all of the Ni2–Ni2 pairs at 4.05 Å and in none at 5.41 Å. The spins form (001) layers 2.1 to 2.6 Å apart, three up and three down. The pairs that F bridges at over 140° are Ni–F–Ni at 4.05 Å (176°), all opposed.", "This is the lowest state found from 17 collinear starts. The list's distances and energies, per Ni, are from rougher runs with fewer k-points, on the structure relaxed from parallel spins. With the full k-points, and relaxed only where that promised a gain, this state lies 13.7 meV per Ni below parallel spins. Relaxing this order promised next to no gain, so its structure is the one to which the parallel start relaxed. The list leaves out further states, from −12.1 up."]}}